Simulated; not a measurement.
{"formula": "La2ZnPtO6", "space_group": "C2/m", "property": "effective masses", "method": {"name": "r²SCAN without spin–orbit coupling or phonons, as the bare bands' conductivity masses, averaged over each edge's carriers at 300 K", "program": "The DFT code and BoltzTraP2 26.3.1", "known_error": "We have no test on the edges of a gap that may lie between d levels, whose masses depend strongly on the functional."}, "notes": ["A carrier's mass is the harmonic mean over directions.", "The distance to the next band is the least at one k-point, among the states within 0.1 eV of the edge.", "Spin–orbit coupling on its heavy atoms can change the masses markedly.", "Coordinates of k are in the reciprocal axes of the conventional cell.", "The remaining notes are on the crystal's structure and ground state.", "The gap of an oxide of Zn, Cd, In or tetravalent Sn in r²SCAN is often half the real one."], "structure": {"cell": {"a": 9.776, "b": 5.549, "c": 5.687, "beta": 125.5}, "sites": [["La", "4i", 0.2498, 0, 0.7387], ["Zn", "2a", 0, 0, 0], ["Pt", "2d", 0, 0.5, 0.5], ["O", "4i", 0.2539, 0, 0.1613], ["O", "8j", 0.0546, 0.2518, 0.307]], "relaxed_in": "r²SCAN", "starting_structure": "a calculated one from the Alexandria database"}, "values": {"electron_mass_mₑ": 1.2, "electron_masses_by_direction_mₑ": {"along b": 0.93, "at 13° from [10−1]": 1.3, "at 22° from [101]": 1.7}, "electron_density_of_states_mass_mₑ": 1.7, "effective_density_of_conduction_states_at_300_K_per_cm3": 5.4e+19, "conduction_bottom_at": "zone-boundary point k = (1, 0, 0)", "distance_to_the_next_conduction_band_eV": 1.17, "hole_mass_mₑ": 1.9, "hole_masses_by_direction_mₑ": {"along b": 1.4, "at 12° from a": 2.3, "at 12° from the normal to the ab plane": 2.5}, "hole_density_of_states_mass_mₑ": 1.9, "effective_density_of_valence_states_at_300_K_per_cm3": 6.7e+19, "valence_top_at": "zone-boundary point k = (1, 0, 0)", "distance_to_the_next_valence_band_eV": 0.48}, "ground_state": {"method": "r²SCAN", "program": "dft", "energy_above_hull_meV_per_atom": 12, "magnetic_order": "none"}, "notes_on_the_results": {"notes": ["The remaining notes are on the crystal's structure and ground state.", "The crystal lies 12 meV per atom above another structure of this formula, one built by analogy with a form of Pr₂ZnPtO₆, in space group P2_1/c."]}, "run_times": {"this_property": ["r²SCAN single point with band energies (10 atoms, 4×4×4 k-mesh, bands at 121 k-points): 16 s on 4 vCPUs (Intel Xeon).", "r²SCAN single point with band energies, 4 runs (10 atoms, 4×4×4 k-mesh): from 4 s (bands at 261 k-points) to 18 s (bands at 291 k-points) on 16 vCPUs, summing to 48 s.", "BoltzTraP2, band interpolation and Boltzmann transport (10 atoms, 3 bands, 649 irreducible k-points): 9 s on 4 vCPUs (Intel Xeon).", "Together these used 14 vCPU-minutes."]}}